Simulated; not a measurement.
{"formula": "MgCoBO4", "space_group": "Pnma", "property": "point defect", "of": {"defect": "Li on Mg's site"}, "method": {"name": "HSE06 supercell at one k-point, with the atoms held where r²SCAN left them after a search in PBEsol, and corrected for its size", "program": "VASP 6.6.1, with our DFT code for the band gap and the permittivities, and pydefect 0.10.1 for the correction"}, "notes": ["Charges from +1 to −1 were calculated, in a supercell of 112 atoms whose images lie 10.3 Å apart. There, at one mean-value k-point, away from Γ, VASP relaxed eight defect structures with PBEsol, and then, with r²SCAN, the best at each charge that the defect held. A relaxation stops, often at its first step in the second functional, once it is predicted to gain under 4 meV more in the first or 8 meV in the second, and that gain is counted. One that runs out of steps may have up to 50 meV left. The size correction (after Kumagai and Oba) uses a static permittivity of 6.6 to 9.0 by axis.", "Only the nearest neighbours are listed, so longer bonds may be left out. The host's Co may turn high-spin beside a defect, which wasn't sought, so lower states may have been missed.", "HSE06 may make the gap of a non-magnetic compound of Co far too wide, as it does pyrite's by over 1 eV, so levels may lie nearer one edge or both than is given.", "The remaining notes are on the crystal's structure and ground state.", "The gap in r²SCAN is typically 20 to 30% too narrow, by our tests."], "values": {"host_band_gap_eV": 4.4, "stable_charges": [0, -1], "transition_levels": [{"charges": "0/-1", "above_valence_band_eV": 1.3, "below_conduction_band_eV": 3.1}]}, "structure": {"cell": {"a": 9.837, "b": 5.682, "c": 4.319}, "sites": [["Mg", "4c", 0.2264, 0.25, 0.4898], ["Co", "4a", 0, 0, 0], ["B", "4c", 0.414, 0.25, 0.9151], ["O", "4c", 0.0532, 0.25, 0.7426], ["O", "4c", 0.4173, 0.25, 0.2526], ["O", "8d", 0.1501, 0.5398, 0.2782]], "relaxed_in": "r²SCAN", "starting_structure": "a guess, made by putting other elements into another crystal's structure, and relaxing or resizing it with learned potentials"}, "ground_state": {"method": "r²SCAN", "program": "our DFT code", "energy_above_hull_meV_per_atom": 0, "magnetic_order": "none"}, "notes_on_the_results": {"notes": ["VASP then ran HSE06 on three of the defect's structures and on the perfect cell, with the atoms held. Those are the states that were stable in r²SCAN or might become so, and the hybrid hasn't tested any other charge. The valence-band top is the perfect cell's highest level, moved by r²SCAN's step from its k-point to the true top, and the gap of 4.4 eV is HSE06's by our DFT code.", "As the Fermi level rises through the gap, the defect's charge goes from 0 to −1. (0/−1) lies 1.30 eV above the valence-band top and 3.10 eV below the conduction-band bottom. No positive state was found to be stable in the gap.", "Counting from the valence-band top, the study from r²SCAN's energies, in the same gap, has (0/−1) at 1.93 eV.", "At a charge of −1, it has 6 O at 2.00 to 2.20 Å, where Mg had 6 O at 2.02 to 2.14 Å. At a charge of 0, with one unpaired electron and 79% of the atoms' spin on one Co, it has 6 O at 1.96 to 2.32 Å, where Mg had 6 O at 2.02 to 2.14 Å."], "on_the_method": {"known_error": "Only two deep acceptors' levels were checked, which were 0.06 and 0.13 eV deeper than measured."}}, "run_times": {"this_property": ["Our DFT code, r²SCAN single point (28 atoms, 40 k-points): 10 s on 4 vCPUs (Intel Xeon).", "Our DFT code, HSE06 single point with band energies (28 atoms, 48 k-points, bands at 2 k-points): 2.0 min on 16 vCPUs (Intel Xeon).", "Our DFT code, r²SCAN single point with band energies (28 atoms, 105 k-points, bands at 4 k-points): 15 s on 4 vCPUs (Intel Xeon).", "Our DFT code, r²SCAN DFPT Γ-point phonons, permittivity and Born charges with their ground state (28 atoms, 60 k-points, further k-points of its own for the field's response): 1.7 min on 16 vCPUs (Intel Xeon).", "pydefect, finite-size charge corrections, 16 runs: 1 to 4 s each on 4 vCPUs (AMD EPYC), summing to 43 s.", "Its runs, timed or not, include those on the perfect crystal, and the semilocal search for the defect's structures."]}}